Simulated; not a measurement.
{"formula": "Rb2SnCl6", "space_group": "Fm-3m", "property": "lattice thermal conductivity", "of": {"temperature_K": 300}, "method": {"name": "the phonons' Boltzmann equation with three-phonon, four-phonon and isotope scattering, and wave-like tunnelling between branches, on forces from r²SCAN+rVV10", "program": "The DFT code, phono3py 4.13 and FourPhonon 1.3, with our own scripts for the force constants", "known_error": "In our tests near 300 K, some in PBEsol, crystals that were too anharmonic for this method or had imaginary modes came out at 0.3 to 4 times the measured value."}, "notes": ["Wavevectors q are in the reciprocal axes of the conventional cell.", "The values leave out spin–orbit coupling.", "The remaining notes are on the crystal's structure and ground state.", "The gap of a halide in r²SCAN+rVV10 is typically 25 to 35% too narrow, by our tests."], "caution": "Some of these results are doubtful; see the notes after them.", "values": {"conductivity_W_per_m_K": null}, "structure": {"cell": {"a": 10.018}, "sites": [["Rb", "8c", 0.25, 0.25, 0.25], ["Sn", "4a", 0, 0, 0], ["Cl", "24e", 0.2438, 0, 0]], "relaxed_in": "r²SCAN+rVV10", "starting_structure": "a measured one from the Crystallography Open Database"}, "ground_state": {"method": "r²SCAN+rVV10", "program": "dft", "energy_above_hull_meV_per_atom": 0, "magnetic_order": "none"}, "notes_on_the_results": {"notes": ["The conductivity isn't settled, since at 300 K the calculated widths of its phonons are on average 8.4% of their frequencies, and we trust this perturbation theory only up to 8%. Without four-phonon scattering, whose calculated rates are unsure once they are so high, the mean width would be 4.8%. The fitted force constants give no imaginary phonon.", "The solution itself came to 0.53 W/(m K), as a mean over directions. That and the figures below may be far off, and count as no values. In our tests, crystals that were too anharmonic mostly came out at 0.4 to 0.9 times their measured conductivities, but CuI at 4 times. The force constants were fitted to the forces in 56 randomly displaced supercells, with Born charges found by perturbation theory with r²SCAN.", "The heat capacity is 1.41 MJ/(m³ K). In displacements as large as classical thermal motion's, the cubic forces are 21% of the harmonic ones. The strongest bonds set that figure, which says little of a loosely held atom. Over all the modes, most of which carry little heat, the phonons' widths are on average 8.4% of their frequencies, and would be 4.8% without four-phonon scattering. Four-phonon collisions make 29% of the scattering of those that carry the heat.", "Half of the heat is carried by phonons below 33 cm⁻¹, and nine tenths below 161, in a spectrum that reaches 338 and whose widest gap runs from 182 to 241. Half is carried by free paths of over 5.0 nm, in modes that hold 2.2% of the heat capacity. Half is carried by phonons that are faster than 1.6 km/s, and half by those that live longer than 3.3 ps. These medians follow whichever modes still carry the heat, so more scattering can raise them.", "By frequency, in steps of 50 cm⁻¹ from zero, the shares of the heat are 76, 13, 1, 3, 1 and 3%, with 4% above 300. By branch, counted from the lowest at each wavevector, the first 6 carry 25, 26, 20, 6, 3 and 3%, and the other 21 together 18%.", "These are the 8 modes with the largest shares of the heat on this mesh of 1,331 wavevectors, each with its number of equivalent wavevectors, its frequency, speed and lifetime, and their joint share: branch 3 at q = (1/11, 1/11, 1/11), ×8, 17 cm⁻¹, 3.2 km/s, 13 ps, 5.9%; branch 3 at q = (2/11, 0, 0), ×6, 17 cm⁻¹, 2.8 km/s, 14 ps, 3.5%; branch 3 at q = (2/11, 2/11, 0), ×12, 26 cm⁻¹, 2.9 km/s, 6.5 ps, 2.9%; branch 1 at q = (1/11, 1/11, 1/11), ×8, 8 cm⁻¹, 1.6 km/s, 21 ps, 2.3%; branch 2 at q = (1/11, 1/11, 1/11), ×8, 8 cm⁻¹, 1.6 km/s, 21 ps, 2.3%; branch 1 at q = (3/11, 1/11, 1/11), ×24, 17 cm⁻¹, 1.8 km/s, 6.5 ps, 2.1%; branch 3 at q = (3/11, 1/11, 1/11), ×24, 30 cm⁻¹, 2.9 km/s, 2.4 ps, 1.8%; branch 2 at q = (5/11, 3/11, 1/11), ×48, 32 cm⁻¹, 1.7 km/s, 3.5 ps, 1.7%. The modes nearest Γ also stand for the longer waves that the mesh misses, so their shares, and those of the lowest frequencies, depend on the mesh. The four-phonon rates are sampled at random, so the lifetime and share of a mode that is scattered mostly that way can be far off.", "It would be 50% higher without four-phonon scattering, 1% higher with one isotope of each element, and 2% lower by relaxation times, which treat every collision as resisting the flow. Tunnelling between modes gives 26% of it, or 0.14 W/(m K), which is left out of the shares of the heat above. Our own correction for the longest sound waves, which phono3py's mesh samples poorly, gives 6% of the conductivity. In grains of 100 nm, whose walls scatter every phonon, it is 0.50 W/(m K), or 94% as much. Of the heat in those grains, tunnelling aside, half is carried below 35 cm⁻¹ and nine tenths below 170, and the lowest three branches carry 68%. Tunnelling isn't calculated again for the mean values without four-phonon scattering, with one isotope of each element and in grains, but is held at 0.14 W/(m K).", "By the fitted force constants, the lowest optical mode at Γ is 35 cm⁻¹, with 100% of its kinetic energy on Cl; and the lowest mode of the waves that double the cell, at L, is 33 cm⁻¹, moving the atoms mostly across the wavevector, with 41% of its kinetic energy on Cl, 30% on Rb and 29% on Sn. Under 40 cm⁻¹ the fit can be off by tens of cm⁻¹, and can hide a weak instability.", "At 300 K its phonons are strongly damped. Heat then also shifts their frequencies, which is left out, and can change the value by a third or more.", "A separate calculation of its harmonic spectrum, by frozen waves, found no imaginary mode at its own wavevectors."]}, "run_times": {"this_property": ["Drawing of randomly displaced supercells: 1 s on 4 vCPUs (Intel Xeon).", "r²SCAN+rVV10 single point, 40 runs: from 10 s (36 atoms, 2 k-points) to 22 s (36 atoms, 4 k-points) on 4 vCPUs (AMD EPYC), summing to 9.8 min.", "r²SCAN+rVV10 single point, 20 runs: from 6 s (45 atoms, 4 k-points) to 13 s (45 atoms, 2×2×2 k-mesh) on 16 vCPUs (AMD EPYC), summing to 3.1 min.", "r²SCAN DFPT permittivity and Born charges with their ground state (9 atoms, 4×4×4 k-mesh, further k-points of its own for the field's response): 17 s on 4 vCPUs (AMD EPYC).", "phono3py and FourPhonon, phonon Boltzmann transport with three-phonon scattering and randomly sampled four-phonon processes, after a fit of force constants to given forces (9 atoms, 1,331 three-phonon q-points): 72 s on 16 vCPUs (AMD EPYC).", "Together these used 1.8 vCPU-hours."]}}